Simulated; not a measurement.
{"formula": "SrGa2Ge2O8", "space_group": "P2_1/c", "property": "point defect", "of": {"defect": "Li on Sr's site"}, "method": {"name": "DD-RSH-CAM supercell at one k-point, with the atoms held where r²SCAN left them after a search in PBEsol, and corrected for its size", "program": "VASP 6.6.1, with our DFT code for the band gap and the permittivities, and pydefect 0.10.1 for the correction", "known_error": "Four deep acceptors' levels were 0.4 to 1.2 eV deeper than measured."}, "notes": ["Charges from +3 to −1 were calculated, in a supercell of 104 atoms whose images lie 12.5 Å apart. There, at one mean-value k-point, away from Γ, VASP relaxed 15 defect structures with PBEsol, and then, with r²SCAN, the best at each charge that the defect held. A relaxation stops, often at its first step in the second functional, once it is predicted to gain under 4 meV more in the first or 8 meV in the second, and that gain is counted. One that runs out of steps may have up to 50 meV left. The size correction (after Kumagai and Oba) uses a static permittivity of 7.0 to 7.6 by axis.", "Only the nearest neighbours are listed, so longer bonds may be left out.", "In our tests on nine oxides of Zn, Cd or main-group metals, DD-RSH-CAM's gap was always wider than the measured one, by 0.7 eV on average. So this gap may be too wide, and levels may lie nearer one edge or both than is given.", "The remaining notes are on the crystal's structure and ground state.", "The gap in r²SCAN is typically 20 to 30% too narrow, by our tests."], "caution": "Some of these results are doubtful; see the notes after them.", "structure": {"cell": {"a": 8.592, "b": 9.694, "c": 9.214, "beta": 90.51}, "sites": [["Sr", "4e", 0.2499, 0.0869, 0.1152], ["Ga", "4e", 0.069, 0.6934, 0.0532], ["Ga", "4e", 0.4329, 0.0762, 0.7348], ["Ge", "4e", 0.0618, 0.0799, 0.7428], ["Ge", "4e", 0.4411, 0.6986, 0.0575], ["O", "4e", 0.0166, 0.0789, 0.3089], ["O", "4e", 0.0666, 0.6271, 0.6183], ["O", "4e", 0.0697, 0.1976, 0.6001], ["O", "4e", 0.2448, 0.075, 0.8292], ["O", "4e", 0.2614, 0.6348, 0.0022], ["O", "4e", 0.4243, 0.1981, 0.5843], ["O", "4e", 0.433, 0.6296, 0.6174], ["O", "4e", 0.4809, 0.0917, 0.3055]], "relaxed_in": "r²SCAN", "starting_structure": "a measured one from the Crystallography Open Database"}, "values": {"host_band_gap_eV": 7.6, "stable_charges": null, "transition_levels": [{"charges": "+2/0", "above_valence_band_eV": null, "below_conduction_band_eV": null}, {"charges": "0/-1", "above_valence_band_eV": 2.8, "below_conduction_band_eV": 4.81}]}, "ground_state": {"method": "r²SCAN", "program": "our DFT code", "energy_above_hull_meV_per_atom": 0, "magnetic_order": "none"}, "notes_on_the_results": {"notes": ["VASP then ran DD-RSH-CAM on five of the defect's structures and on the perfect cell, with the atoms held. Those are the states that were stable in r²SCAN or might become so, and the hybrid hasn't tested any other charge. The valence-band top is the perfect cell's highest level, moved by r²SCAN's step from its k-point to the true top, and the gap of 7.6 eV is DD-RSH-CAM's by our DFT code. DD-RSH-CAM's share of exact exchange falls from 100% at short range to 35% at long range, which is the inverse of the crystal's electronic permittivity, and is half way between at 0.4 Å.", "The study in r²SCAN has these doubts. The closed shell at a charge of +1 came out unstable beside a stable open one, from whose structure it wasn't started. So a lower form or spin of it may have been missed, and its energy and levels aren't settled. By this method a hole also traps itself in the perfect crystal, by 0.90 eV, so no more than the rest of its depth binds it to the defect. The hybrid ran only on its structures, so a level beside a charge of +1 isn't settled here either.", "As the Fermi level rises through the gap, the defect's charge seems to go from +2 to 0, then −1. (+2/0) isn't settled, and came out 2.05 eV above the valence-band top and 5.55 eV below the conduction-band bottom. It takes more than one electron at once (negative U), and there the charge +1 lies 0.69 eV higher. (0/−1) lies 2.80 eV above the valence-band top and 4.81 eV below the conduction-band bottom.", "Counting from the valence-band top, the study from r²SCAN's energies, in HSE06's gap of 5.1 eV, has (+2/0) unsettled at 0.14 eV; (0/−1) at 1.61 eV. That puts (0/−1) 3.53 eV below HSE06's conduction-band bottom. That study's energy at a charge of 0 isn't plain r²SCAN's, whose self-interaction tends to spread a carrier. The trapped hole's energy is taken from its orbital, as calculated in the same structure without that carrier. Not all of that study's levels are settled.", "At a charge of −1, it has 3 O at 2.01 to 2.12 Å, where Sr had 7 O at 2.58 to 2.70 Å (of which 4 O are now 3.09 to 3.29 Å away), and lies 0.9 Å off the site. At a charge of 0, with one unpaired electron and 86% of the atoms' spin on one O, it has 3 O at 2.01 to 2.08 Å, where Sr had 7 O at 2.58 to 2.70 Å (of which 4 O are now 3.14 to 3.33 Å away), and lies 0.9 Å off the site. At a charge of +2, with one unpaired electron and 95% of the atoms' spin on two O, it has 3 O at 1.93 to 2.00 Å, where Sr had 7 O at 2.58 to 2.70 Å (of which 4 O are now 3.34 to 3.55 Å away), and lies 1.3 Å off the site, and 2 O atoms have moved 0.9 to 1.0 Å off their sites, and two O have formed a bond of 1.32 Å.", "At a charge of +2, DD-RSH-CAM leaves a force of 2.7 eV/Å, net of any in the perfect cell, on an atom, so that state might gain up to some tenths of an eV by relaxing. With self-interaction taken out, the study in r²SCAN traps a hole 1.61 eV from the valence-band top, at a charge of 0. Methods can differ by half an eV or more on such a carrier, even on one structure."]}, "run_times": {"this_property": ["Our DFT code, r²SCAN DFPT permittivity and Born charges with their ground state (52 atoms, 16 k-points, further k-points of its own for the field's response): 74 s on 16 vCPUs (AMD EPYC).", "Our DFT code, RPA@r²SCAN dielectric matrix at one q-point with its ground state (52 atoms, 1 k-point, 3,201 empty bands, 100 eV screening cutoff): 3.0 min on 16 vCPUs (AMD EPYC).", "Our DFT code, DD-RSH-CAM single point (52 atoms, 8 k-points): 3.3 min on 32 vCPUs (AMD EPYC).", "Our DFT code, r²SCAN single point (52 atoms, 16 k-points): 18 s on 16 vCPUs (AMD EPYC).", "Our DFT code, HSE06 single point (52 atoms, 8 k-points): 2.4 min on 32 vCPUs (AMD EPYC).", "Our DFT code, r²SCAN single point with band energies (52 atoms, 36 k-points, bands at 4 k-points): 25 s on 16 vCPUs (AMD EPYC).", "Our DFT code, r²SCAN DFPT Γ-point phonons, permittivity and Born charges with their ground state (52 atoms, 16 k-points, further k-points of its own for the field's response): 5.2 min on 16 vCPUs (AMD EPYC).", "pydefect, finite-size charge corrections, 28 runs: 2 to 3 s each on 4 vCPUs (AMD EPYC), summing to 61 s.", "Its runs, timed or not, include those on the perfect crystal, and the semilocal search for the defect's structures."]}}